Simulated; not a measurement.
{"material": "amorphous SiO₂/largely crystalline HfO₂ with an oxide layer of 75% Nb and 25% B", "family": "dipole layers between amorphous silica and largely crystalline hafnia", "design": {"dopant": "Nb", "codopant": "B", "share": 25}, "added_cations_1e14_per_cm2": {"B": 1.81, "Nb": 5.44}, "method": "Learned potentials made this structure. NEP89 quenched the two films, and PET-MAD relaxed them, and then, with every mass set to 25 u, melted the middle of the stack at 5000 K, held it at 3200 K for 4.5 ps, cooled it to 1400 K in 9 ps and then to 100 K, and relaxed it. r²SCAN at 500 eV (PAW, Γ point, dipole correction) then relaxed it for up to 12 steps, towards 0.12 eV/Å. Atoms tagged 0 stayed where the potentials put them, and those tagged 2 moved as one body. The undoped stacks' and crystalline oxides' values were calculated beforehand in the DFT code, with the same PAW files. A threshold shift is the vacuum step of a blank, which is the same stack with a layer of HfO₂, less this stack's.", "check_against_measurements": "This method missed its check: for six elements, differences between mean shifts were 0.32 V off, where 0.25 was allowed and predicting no change gives 0.44. That supports a large change's direction, and not its size. The other quantities are unchecked. No measured shift was compared for B. No measured shift was compared for Nb.", "limits": "There is no silicon channel, gate metal or fixed charge, and the layer was put at the interface by hand. The potentials have no explicit long-range electrostatics. PET-MAD's energies favour large dipoles more than r²SCAN's do, so it probably exaggerates differences between layers. The slab's free faces can set its gap. The melt's height is fixed by an assumed volume for each oxide, which the added thickness mostly repeats.", "note": "This is one small glass. Its step scatters from glass to glass by 0.6 to 1.2 V, depending on the layer, so only the mean of many is a prediction. A state's shares are as the DFT code divides it among the atoms, and another division would give other shares.", "zero_of_the_shifts": "The blank only adds HfO₂ to HfO₂, which should shift nothing, yet its vacuum step lies 0.26 ± 0.05 V from that of the stack with no layer, for an unknown cause. So the zero of these shifts is unsure by about that much, and those from the blank were mostly more negative than the measured ones. This layer's mean shift is negative from the blank and positive from the stack with no layer, so the calculation doesn't show which way it moves a threshold.", "threshold_shift_of_all_cells_V": {"mean": -0.247, "standard_error": 0.063, "cells": 122, "mean_from_the_stack_with_no_layer": 0.011}, "r2SCAN": {"vacuum_step_hafnia_less_silica_eV": -1.587, "slab_gap_eV": 3.111, "highest_filled_state_shares": {"O": 0.95, "Si": 0.0, "Hf": 0.03, "Nb": 0.02, "B": 0.0}, "lowest_empty_state_shares": {"O": 0.32, "Si": 0.0, "Hf": 0.03, "Nb": 0.64, "B": 0.01}, "threshold_shift_V": -0.274, "largest_force_left_eV_per_angstrom": 0.062, "dopants": {"B": {"effective_coordination_number": 2.97, "oxygen_bond_angstrom": 1.373, "share_of_its_oxygens_on_Si": 0.2, "share_of_its_oxygens_on_Hf": 0.6}, "Nb": {"effective_coordination_number": 4.63, "oxygen_bond_angstrom": 1.91, "share_of_its_oxygens_on_Si": 0.16, "share_of_its_oxygens_on_Hf": 0.64}}, "Si_O_Si_bridges": 45, "oxygens_on_one_Si": 6, "O_O_bonds": 0}, "structure_from_the_learned_potentials": {"cell_angstrom": [10.5, 10.5, 30.0], "elements": "O O O O Si O Si O O O O O Si O O Si Si Si O Si Si O O O Si O Si O O Si O O O Si O O O O O Si Si O O Si O O O O O Si Si O O O O O O Si Si O Si O O O Si Si O O Si O O Si O Hf Hf O O O O O O O O O O O O Hf O O Hf Hf O O O Hf Hf O O Hf O Hf Hf O Hf Hf Hf Hf O O Hf O Hf O O O O O O O O O O Hf O O O O Hf Hf Hf Hf O O O O Hf O Hf O O Hf O O O O Nb O Nb O O O O O O O Nb O O Nb B O O Nb O O B Nb O O", "tags": "01001111001000010100011011110001001000001110110010001011111100011010110121211222221112211222122211121112112111222212111121112122211212222221211111111111111111111111111111", "positions_angstrom": [[7.958, 3.794, 7.832], [6.263, 8.903, 10.26], [5.118, 6.359, 5.532], [9.864, 5.05, 6.281], [2.932, 9.681, 9.723], [0.84, 2.846, 9.977], [3.497, 4.45, 11.066], [5.569, 1.039, 11.041], [9.252, 0.925, 7.984], [0.346, 1.408, 5.851], [4.748, 3.565, 11.584], [6.62, 9.999, 7.846], [1.799, 3.466, 8.795], [5.679, 4.941, 7.621], [5.818, 0.955, 5.673], [0.391, 7.891, 12.153], [1.825, 1.175, 6.528], [6.109, 8.188, 13.236], [1.164, 7.209, 6.739], [4.845, 2.131, 6.224], [5.746, 4.946, 5.988], [6.533, 3.389, 9.865], [7.194, 2.548, 12.26], [1.703, 10.051, 6.534], [1.024, 1.348, 10.565], [4.57, 7.789, 12.901], [8.408, 6.351, 12.127], [8.514, 4.762, 12.271], [5.318, 7.782, 7.862], [0.31, 5.913, 7.313], [3.46, 8.271, 6.187], [2.975, 7.689, 16.188], [8.858, 8.914, 9.013], [5.643, 9.071, 8.795], [3.155, 8.731, 10.984], [2.117, 8.838, 8.612], [7.311, 4.863, 5.524], [4.976, 3.59, 5.472], [1.847, 2.175, 7.816], [2.095, 8.552, 7.014], [9.452, 7.513, 9.595], [10.475, 9.416, 12.525], [7.936, 0.38, 10.425], [9.296, 1.217, 6.354], [9.751, 6.966, 12.82], [3.164, 3.942, 9.539], [4.357, 10.012, 9.113], [9.771, 6.56, 8.339], [8.364, 6.79, 10.556], [6.4, 3.652, 8.305], [5.002, 7.804, 6.262], [8.697, 2.614, 5.778], [0.271, 7.753, 10.529], [8.28, 0.032, 5.805], [10.425, 0.286, 10.09], [6.622, 9.608, 12.606], [3.732, 6.078, 11.098], [9.053, 0.004, 9.309], [6.599, 10.274, 11.124], [1.864, 7.37, 12.633], [6.719, 10.214, 6.209], [3.318, 1.574, 5.95], [5.481, 2.404, 7.734], [0.982, 1.398, 12.184], [0.075, 0.413, 13.117], [8.514, 4.124, 6.336], [2.405, 0.639, 10.138], [6.064, 8.851, 5.584], [6.002, 2.623, 11.193], [7.077, 6.948, 12.844], [1.253, 4.799, 8.046], [3.341, 7.435, 11.912], [6.274, 2.487, 22.704], [8.812, 9.53, 20.424], [7.739, 2.485, 24.097], [7.31, 2.315, 18.803], [7.674, 7.749, 20.706], [1.021, 5.988, 22.708], [1.021, 9.492, 22.704], [1.024, 2.491, 22.714], [8.997, 9.501, 22.507], [3.785, 7.741, 24.463], [4.876, 0.664, 20.931], [2.047, 2.465, 18.919], [2.847, 6.876, 18.5], [6.591, 4.233, 24.526], [3.748, 9.502, 22.508], [0.838, 0.787, 19.195], [7.617, 0.786, 20.808], [3.783, 4.239, 24.474], [5.161, 7.736, 22.998], [7.744, 5.984, 24.096], [2.213, 2.562, 15.424], [1.346, 7.74, 24.516], [8.999, 2.488, 22.515], [5.155, 0.738, 22.996], [5.936, 3.961, 18.664], [1.049, 0.108, 14.407], [4.275, 3.682, 14.23], [10.405, 0.74, 22.999], [5.605, 8.102, 17.111], [1.949, 3.962, 13.98], [3.502, 9.492, 20.495], [6.596, 7.735, 24.522], [3.817, 5.947, 20.244], [6.229, 0.728, 19.371], [7.744, 9.489, 24.093], [3.486, 2.513, 20.387], [10.108, 0.78, 20.822], [4.859, 9.514, 18.928], [2.493, 5.988, 24.093], [6.271, 9.487, 22.708], [2.492, 2.489, 24.102], [9.031, 4.239, 24.47], [7.608, 4.404, 20.131], [1.34, 0.738, 24.526], [4.78, 5.678, 15.972], [2.332, 9.428, 18.58], [2.352, 7.792, 20.748], [7.983, 6.718, 18.42], [9.03, 0.737, 24.471], [10.317, 9.442, 19.01], [10.071, 4.229, 20.842], [6.318, 7.879, 19.235], [6.588, 0.738, 24.522], [2.275, 4.462, 20.391], [3.782, 0.74, 24.47], [1.343, 4.242, 24.528], [10.408, 7.74, 22.994], [8.64, 2.606, 20.374], [0.996, 7.785, 19.329], [10.407, 4.237, 23.002], [1.398, 4.676, 17.468], [8.998, 5.99, 22.51], [9.036, 7.742, 24.464], [3.751, 5.985, 22.51], [2.492, 9.492, 24.092], [3.748, 2.492, 22.516], [5.156, 4.234, 23.002], [10.152, 7.772, 20.886], [6.272, 5.983, 22.711], [8.84, 6.016, 20.343], [4.9, 7.801, 20.828], [4.829, 4.142, 20.784], [0.022, 6.001, 19.095], [7.419, 6.919, 16.116], [1.944, 0.852, 15.822], [3.617, 10.462, 16.252], [5.647, 4.081, 15.341], [7.44, 9.624, 18.881], [10.456, 3.66, 13.869], [9.25, 1.242, 13.47], [5.473, 2.958, 16.702], [7.514, 3.698, 14.696], [2.341, 0.66, 20.584], [6.108, 8.436, 14.839], [0.872, 4.074, 19.122], [4.8, 2.176, 18.976], [3.913, 4.589, 18.198], [3.725, 8.909, 17.264], [6.379, 7.782, 15.983], [0.752, 0.738, 17.141], [10.095, 2.557, 18.923], [8.666, 3.186, 13.369], [7.125, 4.847, 17.201], [2.195, 5.447, 15.164], [7.552, 6.117, 17.254], [3.064, 5.677, 16.859], [5.572, 6.026, 19.197], [2.281, 4.196, 12.073]]}, "structure_after_r2SCAN": {"cell_angstrom": [10.5, 10.5, 30.0], "elements": "O O O O Si O Si O O O O O Si O O Si Si Si O Si Si O O O Si O Si O O Si O O O Si O O O O O Si Si O O Si O O O O O Si Si O O O O O O Si Si O Si O O O Si Si O O Si O O Si O Hf Hf O O O O O O O O O O O O Hf O O Hf Hf O O O Hf Hf O O Hf O Hf Hf O Hf Hf Hf Hf O O Hf O Hf O O O O O O O O O O Hf O O O O Hf Hf Hf Hf O O O O Hf O Hf O O Hf O O O O Nb O Nb O O O O O O O Nb O O Nb B O O Nb O O B Nb O O", "tags": "01001111001000010100011011110001001000001110110010001011111100011010110121211222221112211222122211121112112111222212111121112122211212222221211111111111111111111111111111", "positions_angstrom": [[7.958, 3.794, 7.832], [6.243, 8.911, 10.274], [5.118, 6.359, 5.532], [9.864, 5.05, 6.281], [2.933, 9.671, 9.732], [0.841, 2.829, 9.98], [3.423, 4.448, 11.165], [5.542, 1.06, 11.071], [9.252, 0.925, 7.984], [0.346, 1.408, 5.851], [4.694, 3.57, 11.648], [6.62, 9.999, 7.846], [1.799, 3.466, 8.795], [5.679, 4.941, 7.621], [5.818, 0.955, 5.673], [0.349, 7.936, 12.18], [1.825, 1.175, 6.528], [6.04, 8.233, 13.336], [1.164, 7.209, 6.739], [4.845, 2.131, 6.224], [5.746, 4.946, 5.988], [6.478, 3.403, 9.875], [7.13, 2.608, 12.299], [1.703, 10.051, 6.534], [1.001, 1.342, 10.605], [4.512, 7.816, 12.978], [8.358, 6.408, 12.191], [8.417, 4.828, 12.434], [5.318, 7.782, 7.862], [0.31, 5.913, 7.313], [3.46, 8.271, 6.187], [2.716, 7.643, 16.468], [8.858, 8.914, 9.013], [5.643, 9.071, 8.795], [3.168, 8.709, 10.979], [2.117, 8.838, 8.612], [7.311, 4.863, 5.524], [4.976, 3.59, 5.472], [1.847, 2.175, 7.816], [2.095, 8.552, 7.014], [9.437, 7.507, 9.611], [10.426, 9.459, 12.538], [7.896, 0.372, 10.432], [9.296, 1.217, 6.354], [9.71, 7.019, 12.861], [3.112, 3.964, 9.619], [4.357, 10.012, 9.113], [9.771, 6.56, 8.339], [8.357, 6.787, 10.597], [6.4, 3.652, 8.305], [5.002, 7.804, 6.262], [8.697, 2.614, 5.778], [0.247, 7.762, 10.557], [8.28, 0.032, 5.805], [10.385, 0.303, 10.122], [6.534, 9.641, 12.656], [3.67, 6.072, 11.197], [9.029, 0.009, 9.318], [6.556, 10.282, 11.151], [1.822, 7.438, 12.681], [6.719, 10.214, 6.209], [3.318, 1.574, 5.95], [5.481, 2.404, 7.734], [0.935, 1.399, 12.234], [-0.034, 0.453, 13.152], [8.514, 4.124, 6.336], [2.375, 0.61, 10.182], [6.064, 8.851, 5.584], [5.95, 2.65, 11.215], [7.043, 7.035, 12.913], [1.253, 4.799, 8.046], [3.301, 7.454, 11.966], [5.985, 2.53, 23.001], [8.558, 9.561, 20.714], [7.45, 2.528, 24.394], [7.056, 2.351, 19.11], [7.4, 7.773, 20.974], [0.732, 6.03, 23.004], [0.732, 9.535, 23.001], [0.735, 2.533, 23.011], [8.708, 9.543, 22.804], [3.496, 7.784, 24.76], [4.606, 0.688, 21.215], [1.784, 2.51, 19.227], [2.611, 6.865, 18.786], [6.302, 4.276, 24.823], [3.459, 9.544, 22.805], [0.576, 0.834, 19.46], [7.348, 0.819, 21.111], [3.494, 4.282, 24.771], [4.872, 7.778, 23.295], [7.454, 6.027, 24.393], [2.04, 2.516, 15.583], [1.057, 7.783, 24.813], [8.71, 2.531, 22.812], [4.866, 0.78, 23.293], [5.685, 3.994, 18.92], [0.781, 0.151, 14.552], [4.148, 3.663, 14.441], [10.116, 0.783, 23.296], [5.385, 8.18, 17.263], [1.841, 3.929, 14.125], [3.249, 9.519, 20.77], [6.307, 7.778, 24.819], [3.558, 5.994, 20.537], [5.978, 0.76, 19.667], [7.454, 9.532, 24.39], [3.23, 2.553, 20.669], [9.84, 0.831, 21.103], [4.606, 9.522, 19.182], [2.204, 6.03, 24.39], [5.982, 9.53, 23.005], [2.203, 2.532, 24.398], [8.742, 4.282, 24.767], [7.349, 4.448, 20.422], [1.05, 0.78, 24.822], [4.56, 5.618, 16.241], [2.086, 9.418, 18.851], [2.088, 7.822, 21.044], [7.719, 6.75, 18.673], [8.741, 0.78, 24.768], [10.071, 9.476, 19.312], [9.806, 4.268, 21.136], [6.065, 7.906, 19.49], [6.299, 0.78, 24.819], [2.013, 4.516, 20.671], [3.492, 0.783, 24.767], [1.054, 4.284, 24.825], [10.119, 7.783, 23.291], [8.384, 2.64, 20.666], [0.753, 7.811, 19.614], [10.118, 4.28, 23.299], [1.152, 4.708, 17.752], [8.709, 6.033, 22.807], [8.746, 7.784, 24.76], [3.462, 6.028, 22.807], [2.203, 9.535, 24.388], [3.459, 2.535, 22.813], [4.866, 4.277, 23.298], [9.886, 7.808, 21.174], [5.983, 6.026, 23.008], [8.574, 6.056, 20.626], [4.647, 7.843, 21.11], [4.556, 4.189, 21.08], [-0.239, 6.034, 19.382], [7.176, 6.92, 16.35], [1.663, 0.834, 16.012], [3.297, 10.404, 16.485], [5.503, 4.051, 15.577], [7.191, 9.656, 19.184], [10.342, 3.644, 13.999], [9.123, 1.274, 13.446], [5.284, 2.945, 16.944], [7.352, 3.65, 14.841], [2.073, 0.676, 20.843], [6.001, 8.441, 14.956], [0.613, 4.123, 19.409], [4.552, 2.211, 19.271], [3.668, 4.553, 18.463], [3.474, 8.879, 17.52], [6.179, 7.822, 16.15], [0.519, 0.777, 17.388], [9.835, 2.605, 19.206], [8.53, 3.223, 13.485], [6.899, 4.86, 17.456], [2.024, 5.356, 15.393], [7.304, 6.142, 17.503], [2.839, 5.636, 17.11], [5.302, 6.062, 19.455], [2.236, 4.196, 12.215]]}, "run_times": ["melt and quench of 2 cells with the learned potential PET-MAD, 64 runs (170 atoms): 2,084 to 5,626 s each on 4 vCPUs (AMD EPYC, Intel Xeon).", "r²SCAN relaxation, 126 runs (170 atoms): 123 to 1,141 s each on 16 vCPUs (AMD EPYC, Intel Xeon).", "HSE06 single point, 4 runs (170 atoms): 560 to 1,243 s each on 16 vCPUs (Intel Xeon)."]}